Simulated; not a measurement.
{"formula": "YRhO3", "space_group": "Cmcm", "property": "orbital make-up of the electronic states", "method": {"name": "r²SCAN, with Löwdin's projections of the states", "program": "our DFT code", "known_error": "In our tests on 61 crystals, our DFT code and VASP agreed within 0.05 eV on a centre and 1 point on a share nine times in ten, but another choice of orbitals often changes a share by 10 to 60% of itself, and typically moves a centre by 0.1 eV, or by 0.3 for an early metal's d and 0.7 for a metal's p."}, "notes": ["Our DFT code projects the states on free atoms' orbitals, made orthogonal by Löwdin's method, and our own script averages over energy, so counts and shares are approximate.", "A shell's centre is the mean energy of the middle 80% of its filled states, over all its element's atoms, and its marks are the means around their 10% and 90% points. Its count includes its share of the bonds, so a formally empty shell has one too.", "What a shell has below the lowest energy that is counted, as in the 2s bands of N, O and F, is left out, so its count can be short.", "Energies are from the valence-band top, and states are counted down to −12 eV. A shell may have gaps between its marks, so its centre is a mean and needn't be a level. Weight in a distant band can pull a mark far out, and the centre too.", "The shares of the highest filled and the lowest empty state are means over any states that are degenerate with them. Those within 0.3 eV can differ, since a flatter band nearby can outweigh that state.", "The rest of the states lies in shells that aren't named, such as most elements' outer s, or in no orbital, as between the atoms. Most metals' empty p shells aren't projected on, so their neighbours' counts and shares take in part of that weight.", "The d shell of Y is wide enough to take in part of the neighbours' states, so its weight in the filled states can be too high.", "The remaining notes are on the crystal's structure and ground state.", "In our tests on compounds of Rh, Ir, Pd, Pt or Au with oxygen or a halogen, the gap in r²SCAN was typically 30 to 50% narrower than HSE06's, which may itself be too wide."], "caution": "The crystal's structure or ground state is in some doubt; see the notes after the results.", "structure": {"cell": {"a": 3.191, "b": 9.586, "c": 7.288}, "sites": [["Y", "4c", 0, 0.247, 0.25], ["Rh", "4a", 0, 0, 0], ["O", "4c", 0, 0.909, 0.25], ["O", "8f", 0, 0.3648, 0.5507]], "relaxed_in": "r²SCAN", "starting_structure": "a calculated one from the Alexandria database"}, "values": {"filled_shells": {"Y 4d": {"electrons_per_atom": 1.2, "centre_eV": -4.65, "lower_mark_eV": -6.5, "upper_mark_eV": -2.0}, "Rh 4d": {"electrons_per_atom": 7.3, "centre_eV": -2.82, "lower_mark_eV": -6.3, "upper_mark_eV": -0.5}, "O 2p": {"electrons_per_atom": 4.9, "centre_eV": -4.27, "lower_mark_eV": -6.3, "upper_mark_eV": -1.7}}, "shares_within_0.3_eV_of_the_valence_band_top_percent": {"Rh 4d": 63, "O 2p": 32, "Y 4d": 2, "the rest": 3}, "shares_within_0.3_eV_of_the_conduction_band_bottom_percent": {"Rh 4d": 60, "O 2p": 23, "Y 4d": 6, "the rest": 10}, "shares_of_the_highest_filled_state_percent": {"Rh 4d": 61, "O 2p": 35, "Y 4d": 2, "the rest": 3}, "shares_of_the_lowest_empty_state_percent": {"Rh 4d": 63, "O 2p": 19, "Y 4d": 8, "the rest": 11}}, "ground_state": {"method": "r²SCAN", "program": "our DFT code", "energy_above_hull_meV_per_atom": 30, "magnetic_order": "none"}, "notes_on_the_results": {"notes": ["The remaining notes are on the crystal's structure and ground state.", "The crystal lies 30 meV per atom above another structure of this formula, one from the Materials Project in space group Pnma."]}, "run_times": {"this_property": ["Our DFT code, r²SCAN single point with density of states (10 atoms, 256 k-points, 2,592-point k-mesh for the density of states): 17 s on 16 vCPUs (AMD EPYC)."]}}